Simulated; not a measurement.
{"formula": "SrLa5In4", "space_group": "P4/mmm", "property": "electric field gradients and quadrupole couplings", "method": {"name": "r²SCAN", "program": "dft", "known_error": "In our tests on 74 crystals, none a known magnet or with a U, 83 quadrupole couplings lay typically 10% from the measured ones, but small ones can be far off, and in four salts with nearly degenerate d orbitals Fe's Mössbauer splittings were mostly 1.6 to 3 times too large."}, "notes": ["The gradients are for atoms at rest. Vzz is the tensor's principal value of largest size. A coupling is the size of eQVzz/h, for the isotope's tabulated quadrupole moment Q (Stone, IAEA, INDC(NDS)-0833, 2021). A site's number counts its element's sites in the structure's order.", "Spin–orbit coupling is left out, which can move the gradients at and beside In. In our tests it moved some heavy elements' by next to nothing, and Bi's in Bi₂Se₃ by over half.", "The gradients are those of the magnetic state, whose order, uneven filling of the orbitals or slight distortion can give a site a gradient or an asymmetry that the structure's symmetry forbids. Where it makes a site's atoms differ, the largest is given. An NQR line leaves out the hyperfine field of that order, which would split it.", "The remaining notes are on the crystal's structure and ground state.", "r²SCAN can give a metal moments that are too large, or that the real one lacks, and can choose the wrong order."], "caution": "Some of these results are doubtful; see the notes after them.", "values": {"sites": {"Sr": {"Vzz_1e21_V_per_m2": -2.52, "asymmetry": 0.0, "isotope": "87Sr", "quadrupole_coupling_size_MHz": 18.6, "highest_NQR_line_MHz": 3.09}, "La1": {"Vzz_1e21_V_per_m2": -1.24, "asymmetry": 0.0, "isotope": "139La", "quadrupole_coupling_size_MHz": 6.16, "highest_NQR_line_MHz": 1.32}, "La2": {"Vzz_1e21_V_per_m2": -2.54, "asymmetry": 0.0, "isotope": "139La", "quadrupole_coupling_size_MHz": 12.7, "highest_NQR_line_MHz": 2.71}, "La3": {"Vzz_1e21_V_per_m2": -1.73, "asymmetry": 0.0, "isotope": "139La", "quadrupole_coupling_size_MHz": 8.6, "highest_NQR_line_MHz": 1.84}, "In1": {"Vzz_1e21_V_per_m2": -5.93, "asymmetry": 0.0, "Vzz_axis": "along c", "isotope": "115In", "quadrupole_coupling_size_MHz": 111, "highest_NQR_line_MHz": 18.4}, "In2": {"Vzz_1e21_V_per_m2": -0.69, "asymmetry": 0.0, "Vzz_axis": "along c", "isotope": "115In", "quadrupole_coupling_size_MHz": 12.8, "highest_NQR_line_MHz": 2.13}}}, "structure": {"cell": {"a": 3.932, "c": 22.467}, "sites": [["Sr", "1a", 0, 0, 0], ["La", "1d", 0.5, 0.5, 0.5], ["La", "2h", 0.5, 0.5, 0.1476], ["La", "2h", 0.5, 0.5, 0.3227], ["In", "2g", 0, 0, 0.2307], ["In", "2g", 0, 0, 0.4114]], "relaxed_in": "r²SCAN", "starting_structure": "a calculated one from the Alexandria database"}, "ground_state": {"method": "r²SCAN", "program": "dft", "energy_above_hull_meV_per_atom": 90, "magnetic_order": "ferromagnetic", "kind_of_order_is_decided_in_this_method": false}, "notes_on_the_results": {"notes": ["At In2, a coarser mesh of k-points changes the gradient by 6%.", "By Löwdin's projections, In1's p orbital along the axis of Vzz holds 0.82 electrons, and the two across it 0.69 each on average; In2's p orbital along the axis of Vzz holds 0.73 electrons, and the two across it 0.71 each on average. These counts move charge from anions to cations, so they compare only between sites with like neighbours, and to about 0.03 electron. In our tests an imbalance of under 0.2 electron followed the gradient poorly.", "At Sr, La1, La2 and La3, a coarser mesh of k-points may change the gradient by up to a quarter, or by 0.04 × 10²¹ V/m² where it is small.", "The remaining notes are on the crystal's structure and ground state.", "The magnetic order is undecided, since the lowest states are too close to rank with confidence."]}, "run_times": {"this_property": ["r²SCAN single point with electric field gradients, 2 runs (10 atoms, spin-polarised): 68 s (512 k-points) and 1.9 min (1,156 k-points) on 16 vCPUs (Intel Xeon).", "r²SCAN single point (10 atoms, 512 k-points, spin-polarised): 1.9 min on 16 vCPUs (Intel Xeon).", "Together these used 79 vCPU-minutes."]}}